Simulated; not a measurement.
{"series": "Loss of NMe2 from M(NMe2)5 as a radical, in the gas", "what_changes": "the central atom, M", "about": "These values are gathered from the members' own records, and the series may have further members that aren't given here. A pair of members is compared in the methods that have both. The methods disagree on it if two put it in opposite orders, each by more than any stated margin, and it's otherwise too close to tell if one is within that margin. Signs are counted likewise. A percentage is null where the mean size is within the margin. Agreement between methods doesn't show that they're right.", "quantities": [{"quantity": "the reaction's enthalpy at 298 K, in kJ/mol", "methods_and_checks": ["Single points, in Gaussian bases, on PBE0-D3(BJ) structures, with shared vibrational and spin–orbit terms. CCSD(T) is in a triple-zeta basis, with MP2's correction to quadruple zeta. A member may never have been made. The check that follows covers only the members that are marked as within it. On 30 measured transition metals' bond enthalpies (nearly all to F, Cl or methyl, and none of them to Zr or Hf), ωB97M-V is off by a mean of 18 kJ/mol (4.8%), and passes the marks that were set beforehand."], "members": [{"member": "Nb(NMe2)5", "ωB97M-V": 206.8, "PBE0-D3(BJ)": 199.1, "r²SCAN-D4": 212.9, "ωB97M(2)": 232.8}, {"member": "Ta(NMe2)5", "ωB97M-V": 277.1, "PBE0-D3(BJ)": 266.2, "r²SCAN-D4": 273.4, "ωB97M(2)": 298.1}, {"member": "Mo(NMe2)5", "ωB97M-V": 108.4, "PBE0-D3(BJ)": 118.8, "r²SCAN-D4": 142.1, "ωB97M(2)": 140.0}, {"member": "W(NMe2)5", "ωB97M-V": 191.5, "PBE0-D3(BJ)": 187.2, "r²SCAN-D4": 198.1, "ωB97M(2)": 206.2}], "agreement": {"margin": 4.0, "all methods": {"on_each_member's_sign": {"agree": 4, "disagree": 0}, "on_each_pair's_order": {"agree": 6, "disagree": 0}}, "PBE0-D3(BJ) against ωB97M-V": {"on_each_member's_sign": {"agree": 4, "disagree": 0}, "on_each_pair's_order": {"agree": 6, "disagree": 0}, "mean_difference": -3.13, "mean_absolute_difference_as_percent_of_the_mean_size": 4.2, "mean_absolute_difference_in_changes_between_members_as_percent_of_their_mean_size": 12.9}, "r²SCAN-D4 against ωB97M-V": {"on_each_member's_sign": {"agree": 4, "disagree": 0}, "on_each_pair's_order": {"agree": 6, "disagree": 0}, "mean_difference": 10.7, "mean_absolute_difference_as_percent_of_the_mean_size": 6.4, "mean_absolute_difference_in_changes_between_members_as_percent_of_their_mean_size": 21.6}, "ωB97M(2) against ωB97M-V": {"on_each_member's_sign": {"agree": 4, "disagree": 0}, "on_each_pair's_order": {"agree": 6, "disagree": 0}, "mean_difference": 23.3, "mean_absolute_difference_as_percent_of_the_mean_size": 11.9, "mean_absolute_difference_in_changes_between_members_as_percent_of_their_mean_size": 10.7}}}, {"quantity": "the length of the bond that breaks, in Å", "methods_and_checks": ["Relaxed in PBE0-D3(BJ), in the DFT code. On 33 measured gas-phase bond lengths, PBE0-D3(BJ) is off by a mean of 0.009 Å (0.5%), and passes the marks that were set beforehand."], "members": [{"member": "Nb(NMe2)5", "PBE0-D3(BJ)": 2.04}, {"member": "Ta(NMe2)5", "PBE0-D3(BJ)": 2.039}, {"member": "Mo(NMe2)5", "PBE0-D3(BJ)": 2.013}, {"member": "W(NMe2)5", "PBE0-D3(BJ)": 2.019}]}]}